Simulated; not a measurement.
{"formula": "Ba2Ti2Fe2As4O", "space_group": "I4/mmm", "property": "band gap", "method": {"name": "HSE06, without phonons or spin–orbit coupling", "program": "dft", "known_error": "In our tests HSE06 left no gap in two magnets that are measured to have one of about 1 eV or more."}, "notes": ["The calculation keeps the crystal's symmetry, so it could miss a gap that needs orbitals or charges to order, or atoms to pair.", "The remaining notes are on the crystal's structure and ground state.", "In square sheets of Fe in tetrahedra, r²SCAN gives moments that are too large, and often a gap. Real crystals with such sheets are mostly metals, with smaller moments or, as in FeSe and LiFeAs, no magnetic order.", "r²SCAN can give a metal moments that are too large, or that the real one lacks, and can choose the wrong order."], "caution": "The crystal's structure or ground state is in some doubt; see the notes after the results.", "structure": {"cell": {"a": 4.032, "c": 27.969}, "sites": [["Ba", "4e", 0, 0, 0.1318], ["Ti", "4c", 0, 0.5, 0], ["Fe", "4d", 0, 0.5, 0.25], ["As", "4e", 0, 0, 0.2992], ["As", "4e", 0, 0, 0.4362], ["O", "2a", 0, 0, 0]], "relaxed_in": "r²SCAN", "starting_structure": "a measured one from the Crystallography Open Database"}, "values": {"band_gap_eV": 0.0}, "measured": ["Measured: band gap 0 eV (a metal, no gap)."], "ground_state": {"method": "r²SCAN", "program": "dft", "energy_above_hull_meV_per_atom": 5, "band_gap_eV": 0.0, "magnetic_order": "antiferromagnetic"}, "notes_on_the_results": {"notes": ["The remaining notes are on the crystal's structure and ground state.", "In its magnetic order, a distortion strains the crystal by up to 1.3%, which is averaged out in the structure that is given."]}, "run_times": {"this_property": ["HSE06 single point with band energies, 2 runs (22 atoms, 30 k-points, bands at 8 k-points, spin-polarised): 8.6 to 40 min each on 32 vCPUs (AMD EPYC).", "PBEsol+U single point, 2 runs (22 atoms, 9 k-points, spin-polarised): 32 to 41 s each on 4 vCPUs.", "PBEsol+U search for the lowest filling of the orbitals (22 atoms, 9 k-points, spin-polarised, light settings): 4.2 min on 4 vCPUs (Intel Xeon).", "Together these used 26 vCPU-hours."]}}